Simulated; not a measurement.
{"formula": "KTiO(AsO4)", "space_group": "Pna2_1", "property": "formation and cohesive energy", "units": {"formation energy": "eV per atom", "cohesive energy": "eV per atom"}, "notes": ["The measured volume is a single paper's, mostly at room temperature, and other papers' can differ from it by 1 or 2%.", "These energies are for 0 K, without zero-point motion, and without spin–orbit coupling unless their method names it.", "The starting structure is a measured one from the Crystallography Open Database, with 64 atoms in the primitive cell.", "A method without structure_from relaxed the crystal itself. Its time sums all of its runs on this crystal, with any search of magnetic orders. A method with structure_from starts from that ground state, whose runs its time leaves out, and so does one with relaxed_again_from, which then relaxes the crystal by its own method. Runs on elements and free atoms, which many crystals share, are mostly left out too. Machines differ, so like runs' times can differ severalfold. K-points are counted before symmetry."], "calculated": {"the local density approximation": [{"method": "LDA", "program": "dft", "notes": ["Its PAW files were made for PBE, and in tests two programs' LDA formation energies typically differed by 0.01 eV per atom, and by 0.02 in oxides."], "values": {"formation energy": -2.433}, "volume_above_measured_percent": -3.8, "vCPU_hours": 0.74, "longest_run": "LDA single point with band energies (64 atoms, 12 k-points, bands at 39 k-points): 44 s on 16 vCPUs (AMD EPYC)"}], "GGAs": [{"method": "BLYP", "program": "dft", "values": {"formation energy": -2.194}, "volume_above_measured_percent": 7.2, "vCPU_hours": 0.81, "longest_run": "BLYP single point with band energies (64 atoms, 12 k-points, bands at 27 k-points): 46 s on 16 vCPUs (AMD EPYC)"}, {"method": "PBE", "program": "dft", "values": {"formation energy": -2.14}, "volume_above_measured_percent": 4.0, "vCPU_hours": 0.66, "longest_run": "PBE single point with band energies (64 atoms, 12 k-points, bands at 39 k-points): 43 s on 16 vCPUs (AMD EPYC)"}, {"method": "PBEsol", "program": "dft", "values": {"formation energy": -2.206}, "volume_above_measured_percent": 0.0, "vCPU_hours": 1.8, "longest_run": "PBEsol single point with band energies (64 atoms, 12 k-points, bands at 39 k-points): 2.7 min on 16 vCPUs (Intel Xeon)"}, {"method": "revPBE", "program": "dft", "values": {"formation energy": -2.006}, "volume_above_measured_percent": 7.3, "vCPU_hours": 1.4, "longest_run": "revPBE single point (64 atoms, 54 k-points): 2.5 min on 16 vCPUs (Intel Xeon)"}, {"method": "RPBE", "program": "dft", "values": {"formation energy": -2.0}, "volume_above_measured_percent": 8.3, "vCPU_hours": 0.83, "longest_run": "RPBE single point with band energies (64 atoms, 8 k-points, bands at 28 k-points): 52 s on 16 vCPUs (AMD EPYC)"}], "GGAs with dispersion forces": [{"method": "PBE+D3", "program": "dft", "values": {"formation energy": -2.169}, "volume_above_measured_percent": 0.9, "vCPU_hours": 0.84, "longest_run": "PBE+D3 relaxation (64 atoms, 12 k-points, 7 steps): 55 s on 16 vCPUs (Intel Xeon)"}, {"method": "revPBE+D3", "program": "dft", "values": {"formation energy": -2.075}, "volume_above_measured_percent": 0.9, "vCPU_hours": 0.84, "longest_run": "revPBE+D3 single point with band energies (64 atoms, 12 k-points, bands at 39 k-points): 48 s on 16 vCPUs (AMD EPYC)"}], "meta-GGAs": [{"method": "r²SCAN", "program": "dft", "values": {"formation energy": -2.35, "cohesive energy": 5.18}, "volume_above_measured_percent": 0.2, "vCPU_hours": 1.1, "longest_run": "r²SCAN single point (64 atoms, 54 k-points): 97 s on 16 vCPUs (Intel Xeon)", "notes_on_the_results": {"notes": ["Its formation energy is from bcc K (space group Im-3m), ω-Ti (space group P6/mmm, lower in r²SCAN than its usual form), black As (space group Cmce, not its usual form) and O₂ molecules."]}}, {"method": "r²SCAN+D3", "program": "dft", "values": {"formation energy": -2.37}, "volume_above_measured_percent": -1.2, "vCPU_hours": 0.98, "longest_run": "r²SCAN+D3 single point with band energies (64 atoms, 12 k-points, bands at 39 k-points): 53 s on 16 vCPUs (Intel Xeon)"}, {"method": "r²SCAN+D4", "program": "dft", "values": {"formation energy": -2.383}, "volume_above_measured_percent": -0.8, "vCPU_hours": 1.1, "longest_run": "r²SCAN+D4 relaxation (64 atoms, 12 k-points, 8 steps): 54 s on 16 vCPUs (AMD EPYC)"}, {"method": "r²SCAN+rVV10", "program": "dft", "values": {"formation energy": -2.39, "cohesive energy": 5.28}, "volume_above_measured_percent": -1.2, "vCPU_hours": 1.2, "longest_run": "r²SCAN+rVV10 relaxation (64 atoms, 12 k-points, 8 steps): 55 s on 16 vCPUs (Intel Xeon)", "notes_on_the_results": {"notes": ["Its formation energy is from bcc K (space group Im-3m), ω-Ti (space group P6/mmm, lower in r²SCAN+rVV10 than its usual form), grey As (space group R-3m) and O₂ molecules."]}}], "hybrid functionals": [{"method": "B3LYP", "program": "dft", "values": {}, "volume_above_measured_percent": 3.2, "vCPU_hours": 3.6, "longest_run": "B3LYP relaxation (64 atoms, 4 k-points, 7 steps): 2.7 min on 32 vCPUs (AMD EPYC)"}, {"method": "HSE06", "program": "dft", "values": {"formation energy": -2.242}, "volume_above_measured_percent": 0.5, "vCPU_hours": 4.8, "longest_run": "HSE06 single point with band energies (64 atoms, 8 k-points, bands at 3 k-points): 4.2 min on 32 vCPUs (Intel Xeon)", "notes_on_the_results": {"notes": ["Its formation energy is from bcc K (space group Im-3m), ω-Ti (space group P6/mmm, ferrimagnetic in the lowest state that our search found in HSE06, unlike the real metal; HSE06 puts this form 38 meV per atom lower than hcp Ti), grey As (space group R-3m) and O₂ molecules."]}}, {"method": "HSE06+D3", "program": "dft", "values": {"formation energy": -2.266}, "volume_above_measured_percent": -2.9, "vCPU_hours": 3.3, "longest_run": "HSE06+D3 relaxation (64 atoms, 4 k-points, 6 steps): 2.1 min on 32 vCPUs (AMD EPYC)", "notes_on_the_results": {"notes": ["Its formation energy is from bcc K (space group Im-3m), ω-Ti (space group P6/mmm, ferrimagnetic in the lowest state that our search found in HSE06+D3, unlike the real metal; HSE06+D3 puts this form 37 meV per atom lower than hcp Ti), grey As (space group R-3m) and O₂ molecules."]}}, {"method": "HSEsol", "program": "dft", "values": {"formation energy": -2.314}, "volume_above_measured_percent": -2.2, "vCPU_hours": 11, "longest_run": "HSEsol relaxation (64 atoms, 4 k-points, 8 steps): 14 min on 32 vCPUs (AMD EPYC)", "notes_on_the_results": {"notes": ["Its formation energy is from bcc K (space group Im-3m), ω-Ti (space group P6/mmm, ferrimagnetic in the lowest state that our search found in HSEsol, unlike the real metal; HSEsol puts this form 27 meV per atom lower than hcp Ti), black As (space group Cmce; HSEsol puts this form 19 meV per atom lower than grey As) and O₂ molecules."]}}, {"method": "PBE0", "program": "dft", "values": {}, "volume_above_measured_percent": 0.4, "vCPU_hours": 3.5, "longest_run": "PBE0 relaxation (64 atoms, 4 k-points, 6 steps): 1.9 min on 32 vCPUs (AMD EPYC)"}, {"method": "r²SCAN0", "program": "dft", "values": {}, "volume_above_measured_percent": -1.8, "vCPU_hours": 4.7, "longest_run": "r²SCAN0 relaxation (64 atoms, 4 k-points, 7 steps): 4.4 min on 32 vCPUs (Intel Xeon)"}, {"method": "r²SCANh", "program": "dft", "values": {}, "volume_above_measured_percent": -0.6, "vCPU_hours": 3.3, "longest_run": "r²SCANh single point with band energies (64 atoms, 8 k-points, bands at 1 k-point): 1.9 min on 32 vCPUs (Intel Xeon)"}]}}